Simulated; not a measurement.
{"formula": "NaZn2GaSe4", "space_group": "I-42m", "property": "refractive index and optical absorption", "method": {"name": "r²SCAN+rVV10 by independent particles, moved to HSE06's gap, without excitons, local fields, phonons or spin–orbit coupling", "program": "dft", "known_error": "In our tests on 54 crystals with direct gaps over 1.2 eV, it missed the refractive index measured below the gap by 3% on average, while Abbe numbers were about a quarter too high, and absorption near the edge was often only half the measured."}, "notes": ["The onsets share the error of HSE06's gap. In our tests on 150 semiconductors to which it gave 1 to 4 eV, HSE06 missed the measured gap by 0.3 eV on average, and was up to about 1 eV too narrow in ionic ones.", "The remaining notes are on the crystal's structure and ground state.", "The gap in r²SCAN+rVV10 is typically 20 to 30% too narrow, by our tests."], "caution": "Some of these results are doubtful; see the notes after them.", "values": {"refractive_index_at_long_wavelengths": 2.38, "electronic_permittivity": 5.66, "refractive_index_at_589_nm": 2.55, "birefringence_at_long_wavelengths": 0.011, "birefringence_at_589_nm": 0.005, "abbe_number": null, "onset_of_direct_absorption_at_1_per_μm_eV": 2.54, "onset_above_band_gap_eV": 0.11, "onset_of_direct_absorption_at_10_per_μm_eV": 3.59, "direct_absorption_at_589_nm_per_μm": 0, "efficiency_of_an_ideal_solar_cell_0.5_μm_thick_by_direct_absorption_percent": 11.8}, "structure": {"cell": {"a": 5.969, "c": 10.908}, "sites": [["Na", "2a", 0, 0, 0], ["Zn", "4d", 0, 0.5, 0.25], ["Ga", "2b", 0, 0, 0.5], ["Se", "8i", 0.2269, 0.2269, 0.3673]], "relaxed_in": "r²SCAN+rVV10", "starting_structure": "a calculated one, made by putting other elements into a structure from the Materials Project or the Crystallography Open Database and relaxing it with the learned potential PET-OMat"}, "ground_state": {"method": "r²SCAN+rVV10", "program": "dft", "energy_above_hull_meV_per_atom": 54, "magnetic_order": "none"}, "notes_on_the_results": {"notes": ["Every transition is moved up by 0.57 eV, which makes the least direct gap 2.43 eV, as in HSE06. That is also its band gap.", "The transition across r²SCAN+rVV10's least direct gap, at Γ, is allowed: its Kane energy 2|p|²/m is 3.51 eV, as a mean over polarisations (0.00 across c and 11 along c). Another strong transition lies only 0.12 eV higher, and isn't counted.", "Some polarisation reaches 1 per μm at 2.45 eV, and at 2.58 eV all of them do, a spread of 0.12 eV. By axis, it is first reached at 2.58 eV across c and 2.45 eV along c.", "Up to 9 eV, the mean ε₂, smoothed by 0.1 eV, has peaks of 8.5 at 4.9 eV, 9.1 at 6.3 eV and 7.3 at 7.8 eV.", "The mean index rises by 0.2131 from 656 to 486 nm, for an Abbe number of 7.3, which doesn't count, since the crystal absorbs at or near those wavelengths.", "Sunlight (AM1.5G) offers 7.1 mA/cm² above the band gap of 2.43 eV, of which a film 500 nm thick on a mirror, with no reflection at its front, absorbs 6.0. With only the radiative loss of a perfect absorber with that gap, a film's efficiency would be 11.8%.", "Spin–orbit coupling, which is left out, narrows the band gap by 0.09 eV, and may move the onsets by as much."]}, "run_times": {"this_property": ["HSE06 single point with band energies (8 atoms, 75 k-points, bands at 5 k-points): 27 s on 16 vCPUs (Intel Xeon).", "r²SCAN+rVV10 single point with independent-particle optics (8 atoms, 5×5×5 k-mesh, 92 bands, k·p interpolation between the k-points): 17 s on 4 vCPUs (AMD EPYC).", "r²SCAN+rVV10 single point with independent-particle optics (8 atoms, 5×5×5 k-mesh, 1 k-point for the optics, 15 empty bands): 16 s on 4 vCPUs (AMD EPYC).", "Together these used 9.4 vCPU-minutes."]}}